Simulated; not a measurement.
{"formula": "UNpSbN2", "space_group": "I4mm", "property": "Mössbauer parameters", "of": {"nucleus": "121Sb"}, "method": {"name": "r²SCAN", "program": "dft", "known_error": "In our tests its isomer shifts missed 16 measured ones by 0.5 mm/s on average, and its quadrupole couplings missed 83 measured ones of various elements, three of them Sb's, by 10% in the median."}, "notes": ["The parameters are for atoms at rest. Velocities are for the γ ray of 37.13 keV. The coupling is eQVzz, for the ground level's tabulated quadrupole moment Q of −543 mb (Stone, IAEA, INDC(NDS)-0833, 2021).", "The hyperfine field rests on the calculated magnetic order, leaves out its orbital and dipolar parts, and isn't given as a value. At Sb in Pd₂MnSb it was 15% too large (Phys. Rev. C 13, OSTI 7362589).", "The isomer shift is against InSb, from the density at the nucleus by a straight line that is fitted to the measured shifts of 16 sites. In our tests that line put InSb itself at +0.47 mm/s, and not at zero. How well it ranks similar crystals hasn't been tested.", "Spin–orbit coupling is left out, which can move the gradients at and beside U, Np and Sb. In our tests it moved some heavy elements' by next to nothing, and Bi's in Bi₂Se₃ by over half.", "The gradients are those of the magnetic state, whose order, uneven filling of the orbitals or slight distortion can give a site a gradient or an asymmetry that the structure's symmetry forbids.", "The remaining notes are on the crystal's structure and ground state.", "A partly filled 5f shell has several states in r²SCAN, and a calculation can end in one that is up to 0.1 eV per atom above the lowest, with another gap and another ranking of the magnetic orders. In our tests, r²SCAN's volumes for metals with moments on uranium, plutonium or americium ran from 6% too small to 15% too large. In our tests against measurement, r²SCAN bound U₂N₃ too strongly, by 0.12 to 0.15 eV per atom, though it had UN's formation energy right.", "The ground state's moments on uranium and neptunium are the spins alone, without the orbital moments that spin–orbit coupling brings. The real moments on uranium and neptunium, and their order, may be quite different, and in many such metals they vanish.", "DFT can miss strong correlation in the 5f bands of uranium and neptunium, so the real states at the Fermi level may be quite different.", "r²SCAN can give a metal moments that are too large, or that the real one lacks, and can choose the wrong order."], "caution": "The crystal's structure or ground state is in some doubt; see the notes after the results.", "values": {"sites": {"Sb": {"isomer_shift_mm_per_s": 0.38, "quadrupole_coupling_mm_per_s": 5.26, "Vzz_1e21_V_per_m2": -12.0, "asymmetry": 0.06, "Vzz_axis": "along c", "contact_hyperfine_field_T": null}}}, "structure": {"cell": {"a": 3.888, "c": 12.604}, "sites": [["U", "2a", 0, 0, 0], ["Np", "2a", 0, 0, 0.318], ["Sb", "2a", 0, 0, 0.6627], ["N", "4b", 0, 0.5, 0.417]], "relaxed_in": "r²SCAN", "starting_structure": "a calculated one from the Alexandria database"}, "ground_state": {"method": "r²SCAN", "program": "dft", "energy_above_hull_meV_per_atom": 0, "magnetic_order": "antiferromagnetic", "kind_of_order_is_decided_in_this_method": false}, "notes_on_the_results": {"notes": ["At Sb the calculation gives a contact hyperfine field of size 4.7 T.", "By Löwdin's projections, Sb's valence shell holds 1.53 s and 3.54 p electrons, of which the p orbital along the axis of Vzz holds 1.23 electrons, and the two across it 1.16 each on average. These counts move charge from anions to cations, so they compare only between sites with like neighbours, and to about 0.03 electron. In our tests an imbalance of under 0.2 electron followed the gradient poorly. In a few test crystals an s electron was worth about −19 mm/s of shift, and a p electron +1.", "The remaining notes are on the crystal's structure and ground state.", "The magnetic order is undecided, since the states that were compared may fill their orbitals differently.", "A distortion to a lower symmetry strains the crystal by up to 0.3%, which is averaged out in the structure that is given.", "The ground state's bands, in r²SCAN, touch or overlap only slightly, and that functional can close a real gap.", "Spin–orbit coupling takes the ground state's density of states at the Fermi level from 0.10 to 0.28 per eV per atom."]}, "run_times": {"this_property": ["r²SCAN single point with electric field gradients, 2 runs (10 atoms, spin-polarised): 2.0 min (2,048 k-points) and 2.8 min (972 k-points) on 16 vCPUs.", "r²SCAN single point (10 atoms, 486 k-points, spin-polarised): 88 s on 16 vCPUs (Intel Xeon).", "Together these used 1.7 vCPU-hours."]}}